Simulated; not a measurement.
{"formula": "Cu3VSeS3", "space_group": "R3m", "property": "refractive index and optical absorption", "method": {"name": "r²SCAN by independent particles, moved to HSE06's gap, without excitons, local fields, phonons or spin–orbit coupling", "program": "dft", "known_error": "In our tests on 54 crystals with direct gaps over 1.2 eV, it missed the refractive index measured below the gap by 3% on average, while Abbe numbers were about a quarter too high, and absorption near the edge was often only half the measured."}, "notes": ["The onsets share the error of HSE06's gap. In our tests on nine compounds of Cu with an early transition metal, HSE06 was usually too wide, by 0.3 eV on average, and in two such oxides of Ag it was within 0.25.", "Coordinates of k are in the reciprocal axes of the conventional cell.", "The remaining notes are on the crystal's structure and ground state.", "r²SCAN puts Cu's and Ag's filled d levels too high, so such a compound's gap is typically 0.6 to 1.1 eV too narrow, and can close."], "values": {"refractive_index_at_long_wavelengths": 2.71, "electronic_permittivity": 7.34, "refractive_index_at_589_nm": 3.14, "refractive_index_at_589_nm_by_polarisation": {"across c": 3.12, "along c": 3.18}, "birefringence_at_long_wavelengths": 0.039, "birefringence_at_589_nm": 0.059, "abbe_number": null, "onset_of_direct_absorption_at_1_per_μm_eV": 2.46, "onset_above_band_gap_eV": 0.54, "onset_of_direct_absorption_at_10_per_μm_eV": 2.61, "direct_absorption_at_589_nm_per_μm": 0, "efficiency_of_an_ideal_solar_cell_0.5_μm_thick_by_direct_absorption_percent": 10.3}, "structure": {"cell": {"a": 7.747, "c": 9.223}, "sites": [["Cu", "9b", 0.1639, 0.8361, 0], ["V", "3a", 0, 0, 0.169], ["Se", "3a", 0, 0, 0.4227], ["S", "9b", 0.1788, 0.8212, 0.7544]], "relaxed_in": "r²SCAN", "starting_structure": "a guess, made by putting other elements into another crystal's structure, and relaxing or resizing it with learned potentials"}, "ground_state": {"method": "r²SCAN", "program": "dft", "energy_above_hull_meV_per_atom": 0, "magnetic_order": "none"}, "notes_on_the_results": {"notes": ["Every transition is moved up by 0.81 eV, which makes the least direct gap 2.28 eV, as in HSE06. The band gap in HSE06 is 1.91 eV, and without phonons nothing is absorbed between the two.", "The transition across r²SCAN's least direct gap, at a point near k = (0.35, 0.65, 0.16), is forbidden or nearly so: its Kane energy 2|p|²/m is under 0.01 eV. No transition at that point up to 3.0 eV higher has a mean Kane energy of 1 eV.", "The polarisations' onsets lie close together: their spread, from where one reaches 1 per μm to where all do, is 0.02 eV.", "Up to 9 eV, the mean ε₂, smoothed, has 5 peaks, of which the lowest in energy and the most prominent are 9.2 at 2.8 eV, 10 at 3.3 eV, 9.8 at 4.1 eV and 7.0 at 6.7 eV.", "The mean index rises by 0.8636 from 656 to 486 nm, for an Abbe number of 2.5, which doesn't count, since the crystal absorbs at or near those wavelengths.", "Sunlight (AM1.5G) offers 16.7 mA/cm² above the band gap of 1.91 eV, of which a film 500 nm thick on a mirror, with no reflection at its front, absorbs 7.0 by direct transitions. With only the radiative loss of a perfect absorber with that gap, a film's efficiency would be 10.3%. With so indirect a gap a real film also absorbs with a phonon's help, as silicon does, and could be far more efficient."]}, "run_times": {"this_property": ["HSE06 single point with band energies (8 atoms, 108 k-points, bands at 4 k-points): 37 s on 16 vCPUs (AMD EPYC).", "r²SCAN single point with independent-particle optics, 2 runs (8 atoms, 108 k-points): 14 s (1 k-point for the optics, 17 empty bands) and 5.5 min (37 empty bands) on 4 vCPUs (AMD EPYC).", "Together these used 33 vCPU-minutes."]}}